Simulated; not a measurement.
{"formula": "InMoO4", "space_group": "Cmmm", "property": "band gap and magnetic moments under pressure", "method": {"name": "r²SCAN+U (U = 2.7 eV on Mo), from cells of slightly less and more volume with the shape and atoms relaxed, at 0 K", "program": "dft", "known_error": "In our tests of r²SCAN on nine mostly stiff crystals without moments, the gap's dE/d ln V was on average 1.0 eV from the measured one and its dE/dP 7 meV per GPa, though a soft crystal's error per GPa can be many times that, and those tests say nothing of a magnet's slopes."}, "notes": ["The remaining notes are on the crystal's structure and ground state.", "The gap in r²SCAN+U may be too narrow, but a U on Mo or W can also open a gap in a crystal that is really a metal.", "r²SCAN+U can choose the wrong magnetic order, or give one to a crystal that really has none.", "A U can give moments to a compound with one d electron that really has none, as it does the metal SrVO₃, and VO₂, whose ions really pair."], "caution": "Some of these results are doubtful; see the notes after them.", "values": {"gap_slope_with_pressure_meV_per_GPa": 2.2, "gap_slope_with_log_volume_eV": -0.46, "least_direct_gap_slope_with_log_volume_eV": -0.75, "log_moment_slope_with_log_volume": 0.36, "hydrostatic_bulk_modulus_GPa": 205}, "structure": {"cell": {"a": 6.645, "b": 6.782, "c": 3.209}, "sites": [["In", "2a", 0, 0, 0], ["Mo", "2c", 0.5, 0, 0.5], ["O", "4h", 0.2156, 0, 0.5], ["O", "4i", 0, 0.3165, 0]], "relaxed_in": "r²SCAN+U (U = 2.7 eV on Mo)", "starting_structure": "a calculated one from the Alexandria database"}, "ground_state": {"method": "r²SCAN+U", "program": "dft", "energy_above_hull_meV_per_atom": 8, "band_gap_eV": 1.59, "magnetic_order": "ferromagnetic", "kind_of_order_is_decided_in_this_method": false}, "notes_on_the_results": {"notes": ["With 2% less and more volume (steps of 0.02 in ln V), and the shape and atoms relaxed, in the same magnetic order, the pressure changes by +4.30 and −3.89 GPa, which is a bulk modulus of 205 GPa. Each 1% of volume changes a by 0.33%, b by 0.47% and c by 0.20%.", "The r²SCAN+U gap changes by +7 meV when squeezed and by −11 meV when stretched, so dE/d ln V is −0.46 eV and dE/dP is 2.2 meV per GPa.", "The least direct gap changes by +14 meV when squeezed and by −16 meV when stretched, so its dE/d ln V is −0.75 eV and its dE/dP is 3.6 meV per GPa.", "The integral of the spin density's size, which is 0.20 μB per atom, changes by −0.69% when squeezed and by +0.75% when stretched, so d ln m/d ln V is 0.36. The net moment doesn't change.", "A slope of under 1 eV in the volume is within the method's error, so even its sign is unsure.", "The remaining notes are on the crystal's structure and ground state.", "The magnetic order is undecided, since the lowest states are too close to rank with confidence.", "The gap depends on the order: in r²SCAN+U and on the same k-points, another state, with opposed spins and no net moment, has a gap that is 0.22 eV wider.", "A U works against bonds between atoms of Mo or W, and favours moments in their place: in our tests with r²SCAN, it removed the pairs of MoO₂'s measured structure, and took the real La₂Mo₂O₇ from 9 to 67 meV per atom above the hull. Here such atoms have moments and lie near enough to bond, so those moments, the structure and any gap may be false, and the crystal may seem more stable than it is."]}, "run_times": {"this_property": ["r²SCAN+U relaxation in a fixed cell, 6 runs (6 atoms, 512 k-points, spin-polarised): from 12 s (1 step) to 29 s (5 steps) on 16 vCPUs (AMD EPYC), summing to 2.0 min.", "r²SCAN+U single point with band energies, 3 runs (6 atoms, 512 k-points, bands at 74 k-points, spin-polarised): 18 to 24 s each on 4 vCPUs (AMD EPYC), summing to 66 s.", "Together these used 36 vCPU-minutes."]}}